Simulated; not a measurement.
{"formula": "ScGaS2", "space_group": "P6_3/mmc", "property": "electric field gradients and quadrupole couplings", "method": {"name": "r²SCAN", "program": "dft", "known_error": "In our tests on 74 crystals, 83 quadrupole couplings of various elements lay typically 10% from the measured ones, and within 25% four times in five, though small ones can be far off."}, "notes": ["The gradients are for atoms at rest. Vzz is the tensor's principal value of largest size. A coupling is the size of eQVzz/h, for the isotope's tabulated quadrupole moment Q (Stone, IAEA, INDC(NDS)-0833, 2021)."], "structure": {"cell": {"a": 3.716, "c": 14.054}, "sites": [["Sc", "2a", 0, 0, 0], ["Ga", "2c", "1/3", "2/3", 0.25], ["S", "4f", "1/3", "2/3", 0.6034]], "relaxed_in": "r²SCAN", "starting_structure": "a calculated one from the Alexandria database"}, "values": {"sites": {"Sc": {"Vzz_1e21_V_per_m2": 0.05, "asymmetry": 0.0, "isotope": "45Sc", "quadrupole_coupling_size_MHz": 0.264, "highest_NQR_line_MHz": 0.057}, "Ga": {"Vzz_1e21_V_per_m2": -1.35, "asymmetry": 0.0, "Vzz_axis": "along c", "isotope": "69Ga", "quadrupole_coupling_size_MHz": 5.59, "highest_NQR_line_MHz": 2.8}, "S": {"Vzz_1e21_V_per_m2": 1.37, "asymmetry": 0.0, "isotope": "33S", "quadrupole_coupling_size_MHz": 2.31, "highest_NQR_line_MHz": 1.15}}}, "ground_state": {"method": "r²SCAN", "program": "dft", "energy_above_hull_meV_per_atom": 162, "magnetic_order": "none"}, "notes_on_the_results": {"notes": ["By Löwdin's projections, Ga's p orbital along the axis of Vzz holds 0.37 electrons, and the two across it 0.32 each on average. These counts move charge from anions to cations, so they compare only between sites with like neighbours, and to about 0.03 electron. In our tests an imbalance of under 0.2 electron followed the gradient poorly.", "The remaining notes are on the crystal's structure and ground state.", "At its size, the gap in r²SCAN is typically 20 to 40% too narrow, by our tests, and can be under half the real one."]}, "run_times": {"this_property": ["r²SCAN single point with electric field gradients (8 atoms, 300 k-points): 6 s on 4 vCPUs (AMD EPYC).", "r²SCAN single point (8 atoms, 300 k-points): 7 s on 4 vCPUs (AMD EPYC).", "Together these used 52 vCPU-seconds."]}}